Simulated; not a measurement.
{"title": "Selective deposition: MoCl₅ [molybdenum pentachloride] on a layer of the inhibitor hexyne [3-hexyne] on bare Co(0001)", "layer": {"each_molecule_binds_by": "hexyne → C₆H₉* + ½ H₂", "molecules_in_the_full_cell": 5, "molecules_per_nm2": 3.4, "note": "The layer is taken as given here, whether or not it would form and last at a process's temperature."}, "notation": "A star marks what is bound to the surface, and an inhibitor's group is written as its formula in square brackets.", "series": [{"series": "Selective deposition: MoCl₅ [molybdenum pentachloride] on a layer of hexyne [3-hexyne] on each surface", "what_changes": "the surface"}, {"series": "Selective deposition: each precursor on a layer of hexyne [3-hexyne] on bare Co(0001)", "what_changes": "the precursor"}, {"series": "Selective deposition: MoCl₅ [molybdenum pentachloride] on a layer of each inhibitor on bare Co(0001)", "what_changes": "the inhibitor"}], "method": {"slab": "The slab was cut from the bulk crystal, with 4 atomic layers. The lowest 2 are held at the bulk's places. Its pattern was then repeated in a wider cell. Learned potentials proposed the layer's packing. For this record DFT relaxed all but the 56 held atoms of the slab's 187 (Co₁₁₂C₃₀H₄₅), in a periodic cell of 13.03 by 13.03 Å at 120° (1.47 nm²) that is 27.5 Å high. Those atoms and that height are the full layer's.", "dft": "Plane-wave PAW DFT, with a cutoff of 510 eV (around which the plane waves fade out), a 2×2 mesh of k-points shifted from Γ by 0.5 and 0.5 of a step, Gaussian smearing of 0.2 eV and a dipole correction. Each gas is one molecule in a box, at the same cutoff. Structures were converged on r²SCAN+rVV10's own forces, to 0.05 eV/Å, or at worst 0.1, unless a doubt says otherwise, by our optimiser, in which a learned potential only chooses the next point. Each energy is then a single point with a search for lower electronic states, magnetic ones included. That search keeps the slab's magnetic order. The values in optB88-vdW and rev-vdW-DF2 are such single points on r²SCAN+rVV10's structures, and not those methods' own minima or saddles.", "search": "The structures were proposed by the potential PET-OMat (PET-OMat-S 1.0, learned from PBE with spin), with D3(BJ) added. For binding, the whole precursor was dropped on the layer from up to 30 starts, and the lowest were briefly annealed with the layer. A reaction's own start counts as bound too, unless the potential's way in to it has a hump that would hinder it. A lower start behind such a hump is noted, or listed as a reaction if it binds by over 1.8 eV. Each search's energies count from the lowest, in DFT, of a few forms of the layer alone, among them any lower one that it had itself made. These reactions were searched, unless a note says otherwise: the sort that is fastest on the clean face and up to two others, at the roomiest places that the layer leaves, and the likeliest of a few sorts of attack on the inhibitor. For each, the precursor was lowered into the layer from up to 30 starts, held with its bonds half made, and annealed. The lowest structures were climbed to saddles, or scanned along those bonds. Where the top was low, the precursor was also drawn back out by stages, to look for a higher point on its way in. DFT then converged the best path's top and its products, but didn't follow the path between them. A saddle has a negative curvature in DFT along the reacting bonds, and may have soft unstable motions besides. Where none was reached, the top is a structure that springs held, without the springs' energy, which can lie above or below the true saddle. Where the way in has a top too, the values are for the one whose free energy at 500 K is estimated to be higher, and each rate takes whichever is higher by its own method and temperature. A second learned potential also annealed some of the best structures, and its structure is used where DFT found that clearly lower. A lower pose or path, or another reaction altogether, may exist.", "warnings": "The optimiser's points go through the program's interface for dynamics, which can warn of a trajectory's energy whenever the search jumps to an unrelated structure. A real change of electronic state at a given structure shows against its single point, and is then listed as a doubt.", "states": "All of these are r²SCAN+rVV10's, unless a key names another method. An atom's number is its place in the cell, and a bonded neighbour is any atom within about 1.3 times the sum of the covalent radii, which at a saddle can be a mere contact. Energies count from the surface before the step, with any arriving gas far away. Atoms' moments are Hirshfeld's. The dipole is the whole cell's, and is positive where its positive end is on top. The room above a site is the mean distance to the inhibitors' nearest heavy atom from points 1.5, 3 and 4.5 Å above it, each counted up to 6 Å. Positions are those of the precursor and the atoms that hold it, with the vacuum along +z.", "rates": "Rates are by transition-state theory, from each named method's energies on r²SCAN+rVV10's structures, with a value for each temperature. The spread is the range of the methods' logarithms. rev-vdW-DF2 and optB88-vdW are close kin, so their agreement shows little. Gases are ideal, with their translation, rigid rotation, symmetry number and spin. Vibrations from the clean face are r²SCAN+rVV10's harmonic ones for the same sort of state without the inhibitor, so they leave out any entropy that crowding takes. Estimated vibrations come from a rule of ours, which turns a gas's rigid motions into soft vibrations and is fitted to calculated ones, so their prefactors are only typical ones. On 919 calculated states, most of them outside that fit, it misses the free energy's thermal part by 12% on average (about 13-fold in a rate at 280 °C), and by far more with bulky ligands, so it's shifted to match a like calculated state where there is one. Every site is taken to cover 0.2 nm², to match the calculated one, to ignore its neighbours and to trap each molecule that strikes it while it's empty. Desorption follows from that by detailed balance. “At once” marks a constant over kT/h, about 10¹³ s⁻¹, where this theory fails and no spread is given. A reaction's rate is how fast an unreacted site is converted for good, if that were its only reaction. A product can fall back until its by-product leaves, or until a further step uses it up, which is assumed to take a second. Only the time that a site spends unreacted is counted, so a rate can exceed that step's. The rate includes the wait for a molecule, so it can't exceed the collisions, and methods that all reach that limit may still differ on the barrier. Tunnelling, other conformers and a weakly bound molecule's free gliding are left out, so the spread isn't the whole error. These are single steps on an ideal face, and not rates of growth."}, "known_errors": ["This method's transition states missed our check against measurements: r²SCAN+rVV10 put 18 of 19, mostly of small molecules on silicon and metals, lower against the gas than experiments do, and was off by 0.38 eV on average (76% of their mean size, or 3.7 decades in a rate at 250 °C), and rev-vdW-DF2 by 0.30 eV (59%). A second check judged r²SCAN+rVV10's mean errors by pass marks that we fixed beforehand. Its measurements are mostly of small molecules, and its desorptions mostly of weakly bound ones, near 200 K. The 55 free-energy barriers to desorption from metals were 22% off, mostly too high, which passes, but is no better than guessing one value for all (rev-vdW-DF2 was 30% off, mostly too low, and misses). Without Au and Ag r²SCAN+rVV10's error is 32%, which would miss. The 31 on bare oxides and graphite were 18% off, which passes (rev-vdW-DF2 was 29% off, and misses). The 20 prefactors of desorption were 1.5 decades off, mostly too high, which only just passes, but is no better than guessing one value for all. The 16 free-energy barriers to a first reaction on metals were 26% off, mostly too low, which misses (rev-vdW-DF2 was 26% off, mostly too low, and misses). The 14 free-energy barriers to a layer's decomposition on metals were 51% off, mostly too high, which misses, and is no better than guessing one value for all (rev-vdW-DF2 was 50% off, and misses). The worst was four times too high, in a perfect layer that left its fragments no free site, and 3 more layers gave no value. The 10 chances that a precursor reacts at a collision were 4.2 decades off, too high in 8, which misses, and is no better than guessing one value for all (rev-vdW-DF2 was 4.0 decades off, too high in 8, and misses). About half of those references are our estimates from the dose that saturates a face, whereas the calculation is for its best site. The 12 chances that H₂ or CH₄ reacts at a collision with a metal were 1.6 decades off, too high in 12, which passes (rev-vdW-DF2 was 1.0 decades off, too high in 10, and passes). The 43 full layers' densities were 27% off, which misses. On metals the outcome was right for 42 of 43 molecules that react on heating, and 18 of 27 that leave whole, which misses. Another 5 of its slowest cases hadn't ended. No rate was checked for a precursor of Mo, Ru or Hf, on a native oxide, or for any precursor on a layer.", "The layer is one packing in a small periodic cell, on an ideal slab, and a missing molecule repeats in every cell. A real layer has a range of gaps, and boundaries and dirt, and can spread aside to make room. A co-reactant can also change it, as by hydrolysing a silane's remaining ligands. So these numbers don't say whether a real film grows. No barrier in a layer has been checked against a measurement.", "Forty cases on layers were searched again, from another seed and with twice the effort. In r²SCAN+rVV10, 76 bound states moved by 0.06 eV on average (5% of the binding), and three were lower by 0.2 to 0.9 eV. 126 reactions' tops moved by 0.15 eV (13% of their mean distance from the gas's level): 12 were lower by 0.2 to 1.3 eV, and 14 higher by 0.2 to 1.0. So the fastest rate at 250 °C moved over a hundredfold on 17 of 75 faces. Both searches share their potentials and their rules for sites, and can miss the same path.", "Outside the rates, energies are electronic ones, extrapolated to no smearing, with no zero-point, thermal or entropy terms and no spin–orbit coupling. They hold for this slab and coverage, and the slab's size wasn't varied for this case.", "These are calculated steps on ideal slabs, and no forecast of whether or where a film grows, even where the methods agree. A rule that we built on such steps called 22 of 50 published cases of selective deposition rightly (44%), where always saying “no selectivity” gets 25."], "on_the_full_layer": {"the_layer_alone": {"room_above_the_roomiest_site_Å": 2.6, "moments_muB": {"cell": 197.44}, "work_function_eV": 3.31, "cell's_moment_by_method_muB": {"r²SCAN+rVV10": 197.4, "rev-vdW-DF2": 178.7, "optB88-vdW": 177.7}, "dipole_e_Å": 1.5}, "binding": {"doubts": ["Some of these results are doubtful; see the notes after them."], "value": {"quantity": "adsorption energy of the whole precursor, which is negative where it binds", "eV": {"r²SCAN+rVV10": -1.82, "optB88-vdW": -1.62, "rev-vdW-DF2": -1.36}, "agreement": "The slab's 3 methods with dispersion agree on the sign, and span 0.46 eV, or 25% of r²SCAN+rVV10's value."}, "held_by": "the charge that it has traded with the surface, with no bond or hydrogen bond, going by distances", "shortest_distances_Å": {"its Cl to an inhibitor's H": 2.62}, "height_of_its_Mo_above_the_undisturbed_layer's_highest_heavy_atom_Å": 2.1, "bader_charge_of_the_bound_molecule_e": -0.8, "notes_on_the_results": {"doubts": ["The bound precursor is partly or wholly an ion, with no bond to the face or the layer. Such ions repel, so this binding holds only for about one to a cell, and doesn't show that they would fill the sites. No hybrid checked that transfer of charge, which semilocal functionals tend to overstate."]}}, "reactions": [{"sort": "scission of its Mo–Cl bond", "equation": "MoCl₅ → MoCl₄* + Cl*"}], "not_searched": ["No attack on the inhibitor was searched, since none of the usual sorts suits it and this precursor."], "note_on_the_rates": "They have each molecule wait as the bound ion, whose coverage isn't known. For the gas meeting an empty site, which is an upper limit, the fastest has a log10 rate of 3.7 per site per second at 250 °C in r²SCAN+rVV10.", "rates": {"celsius": [250, 400, 550], "gas_pressure_Pa": 10, "log10_collisions_with_a_site_per_second": [4.1, 4.1, 4.0], "the_whole_molecule": {"vibrations": "estimated", "entropy_of_adsorption_J_per_mol_K_at_400_C_and_1_bar": -172, "desorption": {"log10_prefactor_per_second_at_400_C": 16.8, "arrhenius_activation_energy_eV_at_400_C": {"r²SCAN+rVV10": 1.67, "rev-vdW-DF2": 1.22, "optB88-vdW": 1.48}, "log10_rate_constant_per_second": {"r²SCAN+rVV10": [0.7, 4.3, 6.6], "rev-vdW-DF2": [5.1, 7.7, 9.4], "optB88-vdW": [2.6, 5.8, 7.8], "spread": [4.4, 3.4, 2.8]}}, "log10_share_of_sites_taken_if_it_did_not_react": {"r²SCAN+rVV10": [0.0, -0.4, -2.5], "rev-vdW-DF2": [-1.0, -3.6, -5.3], "optB88-vdW": [0.0, -1.7, -3.7], "spread": [1.0, 3.2, 2.8]}}, "reactions": [{"equation": "MoCl₅ → MoCl₄* + Cl*"}]}}, "on_the_layer_with_one_molecule_missing": {"the_layer_alone": {"room_above_the_roomiest_site_Å": 3.7, "moments_muB": {"cell": 197.78}, "work_function_eV": 3.44, "cell's_moment_by_method_muB": {"r²SCAN+rVV10": 197.8, "rev-vdW-DF2": 180.1, "optB88-vdW": 179.2}, "dipole_e_Å": 1.39}, "binding": {"value": {"quantity": "adsorption energy of the whole precursor, which is negative where it binds", "eV": {"r²SCAN+rVV10": -3.25, "optB88-vdW": -2.42, "rev-vdW-DF2": -2.36}, "agreement": "The slab's 3 methods with dispersion agree on the sign, and span 0.89 eV, or 27% of r²SCAN+rVV10's value."}, "held_by": "bonding of its Mo to the face's Co and bonding of its Cl to the face's Co", "shortest_distances_Å": {"its Cl to the face's Co": 2.3, "its Mo to the face's Co": 2.61}, "height_of_its_Mo_above_the_undisturbed_layer's_highest_heavy_atom_Å": -1.9, "bader_charge_of_the_bound_molecule_e": -1.56}, "reactions": [{"sort": "scission of its Mo–Cl bond", "equation": "MoCl₅ → MoCl₄* + Cl*", "outcome": "Its products lie above any top that was found, so it rises to them.", "values": [{"quantity": "reaction energy with all the products on the surface, from the layer and the gas apart", "eV": {"r²SCAN+rVV10": -2.94, "optB88-vdW": -2.41, "rev-vdW-DF2": -2.36}, "agreement": "The slab's 3 methods with dispersion agree on the sign, and span 0.58 eV, or 20% of r²SCAN+rVV10's value."}], "notes": ["optB88-vdW's values are less sure, since the program warned of the products on the surface (changed order).", "rev-vdW-DF2's values are less sure, since the program warned of the products on the surface (changed order)."], "states": [{"state": "the products on the surface", "energy_eV": -2.94, "lengths_Å": {"Mo173–Cl175": 3.98, "Mo173–Co102": 3.26, "Cl175–Co98": 3.46}, "height_of_its_Mo_above_the_undisturbed_layer's_highest_heavy_atom_Å": -2.0, "bonded_neighbours_Å": {"Co98": "C115 2.14, C116 2.18, 9 Co at 2.41 to 2.54", "Co102": "Cl175 2.37, 9 Co at 2.38 to 2.52", "Mo173": "Cl178 2.34, Cl176 2.39, Cl174 2.41, Cl177 2.50, Co97 2.36, Co88 2.71, Co85 2.82", "Cl175": "Co107 2.31, Co103 2.37, Co102 2.37"}, "bader_charges_e": {"Co98": 0.21, "Co102": 0.18, "Mo173": 1.28, "Cl175": -0.58}, "moments_muB": {"cell": 200.46, "Co98": 1.78, "Co102": 1.87, "Mo173": 1.29, "Cl175": 0.1}, "work_function_eV": 4.08, "dipole_e_Å": 0.87}], "positions_Å": {"the products on the surface": "Co85 2.34 -2.99 11.97; Co88 4.71 -2.15 11.96; Co92 0.53 -1.33 12.12; Co97 2.85 -0.53 11.95; Co98 3.25 1.85 12.09; Co102 5.09 0.27 12.00; Co103 5.60 2.67 12.01; Co106 6.98 -1.34 11.96; Co107 7.48 1.07 11.96; Mo173 3.24 -1.39 14.11; Cl174 0.86 -1.20 14.48; Cl175 6.17 1.29 13.85; Cl176 2.86 -3.75 14.13; Cl177 5.66 -2.02 14.15; Cl178 3.77 -0.06 15.96"}}], "not_searched": ["No further reaction was searched, since in the learned potential the precursor reacts freely with the face itself."], "rates": {"celsius": [250, 400, 550], "gas_pressure_Pa": 10, "log10_collisions_with_a_site_per_second": [4.1, 4.1, 4.0], "the_whole_molecule": {"vibrations": "estimated", "entropy_of_adsorption_J_per_mol_K_at_400_C_and_1_bar": -193, "desorption": {"log10_prefactor_per_second_at_400_C": 17.9, "arrhenius_activation_energy_eV_at_400_C": {"r²SCAN+rVV10": 3.11, "rev-vdW-DF2": 2.22, "optB88-vdW": 2.28}, "log10_rate_constant_per_second": {"r²SCAN+rVV10": [-12.1, -5.3, -1.1], "rev-vdW-DF2": [-3.5, 1.3, 4.3], "optB88-vdW": [-4.1, 0.8, 3.9], "spread": [8.6, 6.6, 5.4]}}, "log10_share_of_sites_taken_if_it_did_not_react": {"r²SCAN+rVV10": [0.0, 0.0, 0.0], "rev-vdW-DF2": [0.0, 0.0, -0.5], "optB88-vdW": [0.0, 0.0, -0.2], "spread": [0.0, 0.0, 0.5]}}, "reactions": [{"equation": "MoCl₅ → MoCl₄* + Cl*", "note": "Its energy rises all the way to its products, with no transition state. By r²SCAN+rVV10 at 250 °C its product mostly falls back, so its rate rests on the assumed further step, and would be higher if that is quicker, as when its parts move apart on the metal or one of them desorbs.", "vibrations": "from the clean face and estimated", "log10_rate_of_first_reaching_its_product_per_site_per_second": {"r²SCAN+rVV10": [4.1, 4.1, 4.0], "rev-vdW-DF2": [4.1, 4.1, 4.0], "optB88-vdW": [4.1, 4.1, 4.0], "spread": [0.0, 0.0, 0.0]}, "log10_rate_per_site_per_second": {"r²SCAN+rVV10": [-2.9, -2.3, -1.9], "rev-vdW-DF2": [0.0, 0.0, -0.4], "optB88-vdW": [-0.1, -0.1, -0.3], "spread": [2.9, 2.3, 1.6]}}]}}, "run_times": ["annealing of the layer with the learned potential PET-OMat and D3(BJ), 2 runs (172 to 187 atoms): 346 to 736 s each on 16 vCPUs (AMD EPYC).", "search for the precursor's poses on the layer with the learned potential PET-OMat and D3(BJ), 2 runs (178 to 193 atoms): 484 to 693 s each on 16 vCPUs (AMD EPYC).", "search for the precursor's reaction in the layer with the learned potential PET-OMat and D3(BJ), 2 runs (178 to 193 atoms): 1,668 to 2,160 s each on 16 vCPUs (AMD EPYC).", "r²SCAN+rVV10 relaxation of a molecule in the DFT code, with the learned potential PET-MAD choosing the steps (6 atoms): 102 s on 8 vCPUs (AMD EPYC).", "r²SCAN+rVV10 single point of a molecule in the DFT code, with a search for lower electronic states (6 atoms): 49 s on 8 vCPUs (AMD EPYC).", "r²SCAN+rVV10 relaxation, with the learned potential PET-OMat choosing the steps, 12 runs (172 to 193 atoms): 577 to 1,953 s each on 32 vCPUs (AMD EPYC, Intel Xeon).", "anneals by molecular dynamics, and relaxations with a learned potential, and not DFT, 6 runs (178 to 193 atoms): 153 to 395 s each on one shared H100.", "r²SCAN+rVV10 single point, with a search for lower electronic states, 8 runs (172 to 193 atoms): 475 to 2,688 s each on 32 vCPUs (AMD EPYC, Intel Xeon).", "r²SCAN+rVV10 search for a saddle in the DFT code, with the learned potential PET-OMat choosing the steps, 3 runs (178 to 193 atoms): 3,546 to 9,191 s each on 32 vCPUs (Intel Xeon).", "rev-vdW-DF2 single point, with a search for lower electronic states, 8 runs (172 to 193 atoms): 270 to 986 s each on 32 vCPUs (AMD EPYC, Intel Xeon).", "optB88-vdW single point, with a search for lower electronic states, 8 runs (172 to 193 atoms): 454 to 991 s each on 32 vCPUs (AMD EPYC, Intel Xeon).", "rev-vdW-DF2 single point of a molecule in the DFT code, with a search for lower electronic states (6 atoms): 35 s on 8 vCPUs (AMD EPYC).", "optB88-vdW single point of a molecule in the DFT code, with a search for lower electronic states (6 atoms): 52 s on 8 vCPUs (AMD EPYC)."]}